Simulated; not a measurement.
{"formula": "AgBi2S3F", "space_group": "P2_1/m", "property": "refractive index and optical absorption", "method": {"name": "r²SCAN by independent particles, moved to HSE06's gap, without excitons, local fields, phonons or spin–orbit coupling", "program": "dft", "known_error": "In our tests on 54 crystals with direct gaps over 1.2 eV, it missed the refractive index measured below the gap by 3% on average, while Abbe numbers were about a quarter too high, and absorption near the edge was often only half the measured."}, "notes": ["If p, d or f levels of Bi form a band edge, spin–orbit coupling mixes them, which can brighten a weak or forbidden transition, though not one that parity forbids, and can shrink the spread between polarisations.", "The onsets share the error of HSE06's gap. In our tests on 56 compounds of Tl, Pb or Bi, HSE06 without spin–orbit coupling missed the measured gap by 0.5 eV on average, and was usually too wide.", "Coordinates of k are in the reciprocal axes of the conventional cell.", "The remaining notes are on the crystal's structure and ground state.", "r²SCAN puts Cu's and Ag's filled d levels too high, so such a compound's gap is typically 0.6 to 1.1 eV too narrow, and can close.", "With spin–orbit coupling a gap in r²SCAN is usually too narrow, so it needn't be nearer the real one than the gap without."], "caution": "Some of these results are doubtful; see the notes after them.", "structure": {"cell": {"a": 7.356, "b": 3.955, "c": 10.937, "beta": 106.15}, "sites": [["Ag", "2e", 0.0375, 0.25, 0.4048], ["Bi", "2e", 0.2139, 0.25, 0.947], ["Bi", "2e", 0.5115, 0.25, 0.3357], ["S", "2e", 0.0447, 0.25, 0.1463], ["S", "2e", 0.23, 0.25, 0.682], ["S", "2e", 0.7007, 0.25, 0.5736], ["F", "2e", 0.6109, 0.25, 0.9477]], "relaxed_in": "r²SCAN", "starting_structure": "a calculated one from the Open Quantum Materials Database"}, "values": {"refractive_index_at_long_wavelengths": 3.12, "electronic_permittivity": 9.74, "refractive_index_at_589_nm": 3.7, "refractive_index_at_589_nm_by_polarisation": {"at 51° from a": 3.3, "along b": 3.76, "at 35° from c": 3.99}, "birefringence_at_long_wavelengths": 0.437, "birefringence_at_589_nm": 0.686, "abbe_number": null, "onset_of_direct_absorption_at_1_per_μm_eV": 2.15, "onset_above_band_gap_eV": 0.68, "onset_of_direct_absorption_at_10_per_μm_eV": 2.63, "direct_absorption_at_589_nm_per_μm": 0.59, "efficiency_of_an_ideal_solar_cell_0.5_μm_thick_by_direct_absorption_percent": 12.1}, "ground_state": {"method": "r²SCAN", "program": "dft", "energy_above_hull_meV_per_atom": 48, "magnetic_order": "none"}, "notes_on_the_results": {"notes": ["Every transition is moved up by 0.48 eV, which makes the least direct gap 2.01 eV, as in HSE06. The band gap in HSE06 is 1.47 eV, and without phonons nothing is absorbed between the two.", "The transition across r²SCAN's least direct gap, at a point near k = (0.31, 0, −0.1), is weak: its Kane energy 2|p|²/m is 0.05 eV, as a mean over polarisations. The first transition at that point whose mean Kane energy is 1 eV or more lies 0.90 eV higher.", "Some polarisation reaches 1 per μm at 2.08 eV, and at 2.30 eV all of them do, a spread of 0.22 eV. The first polarisation lies nearly perpendicular to the ab plane and the last along b, 90° apart.", "Up to 9 eV, the mean ε₂, smoothed by 0.1 eV, has a peak of 16 at 4.0 eV.", "Light of 589 nm lies above the direct gap, so the index there is the real part of a complex one, which we haven't tested and which can change fast with the wavelength. The mean index rises by 0.6655 from 656 to 486 nm, for an Abbe number of 4.1, which doesn't count, since the crystal absorbs at or near those wavelengths.", "Sunlight (AM1.5G) offers 30.1 mA/cm² above the band gap of 1.47 eV, of which a film 500 nm thick on a mirror, with no reflection at its front, absorbs 11.5 by direct transitions. With only the radiative loss of a perfect absorber with that gap, a film's efficiency would be 12.1%. With so indirect a gap a real film also absorbs with a phonon's help, as silicon does, and could be far more efficient.", "Spin–orbit coupling, which is left out, narrows the least direct gap by 0.59 eV, and may move the onsets by as much. The absorption at 589 nm could then be much stronger. A solar cell's efficiency could be far from this one."]}, "run_times": {"this_property": ["HSE06 single point with band energies (14 atoms, 48 k-points, bands at 7 k-points): 37 s on 16 vCPUs (AMD EPYC).", "r²SCAN single point with independent-particle optics (14 atoms, 60 k-points, 30-point k-mesh for the optics, 132 bands, k·p interpolation between the k-points): 69 s on 4 vCPUs (AMD EPYC).", "r²SCAN single point with independent-particle optics (14 atoms, 60 k-points, 1 k-point for the optics, 24 empty bands): 21 s on 4 vCPUs (AMD EPYC).", "Together these used 16 vCPU-minutes."]}}